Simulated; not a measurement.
{"formula": "MgIn2S4", "space_group": "Imma", "property": "formation and cohesive energy", "units": {"formation energy": "eV per atom", "cohesive energy": "eV per atom"}, "notes": ["These energies are for 0 K, without zero-point motion, and without spin–orbit coupling unless their method names it.", "The starting structure is a guess, made by putting its elements into the structure of NiFe2O4 from the Materials Project, with 14 atoms in the primitive cell.", "The real crystal is a cubic spinel that is mostly inverse, with Mg and In mixed on the octahedral sites. This is an ordered model of the wholly inverse one, in Imma, whose a and b axes lie at 45° to the cube's.", "A method without structure_from relaxed the crystal itself. Its time sums all of its runs on this crystal, with any search of magnetic orders. A method with structure_from starts from that ground state, whose runs its time leaves out, and so does one with relaxed_again_from, which then relaxes the crystal by its own method. Runs on elements and free atoms, which many crystals share, are mostly left out too. Machines differ, so like runs' times can differ severalfold. K-points are counted before symmetry."], "calculated": {"the local density approximation": [{"method": "LDA", "program": "our DFT code", "notes": ["Its PAW files were made for PBE, and in tests two programs' LDA formation energies typically differed by 0.01 eV per atom, and by 0.02 in oxides."], "values": {"formation energy": -0.878}, "vCPU_hours": 0.064, "longest_run": "Our DFT code, LDA single point with band energies (14 atoms, 3×3×3 k-mesh, bands at 54 k-points): 10 s on 4 vCPUs (AMD EPYC)"}], "GGAs": [{"method": "BLYP", "program": "our DFT code", "values": {"formation energy": -0.857}, "vCPU_hours": 0.091, "longest_run": "Our DFT code, BLYP relaxation (14 atoms, 72 k-points, 6 steps): 10 s on 4 vCPUs (AMD EPYC)"}, {"method": "PBE", "program": "VASP 6.6.1", "values": {"formation energy": -0.82}}, {"method": "PBE", "program": "our DFT code", "values": {"formation energy": -0.826}, "vCPU_hours": 0.098, "longest_run": "Our DFT code, PBE single point with band energies (14 atoms, 72 k-points, bands at 33 k-points): 10 s on 4 vCPUs (AMD EPYC)"}, {"method": "PBEsol", "program": "our DFT code", "values": {"formation energy": -0.852}, "vCPU_hours": 0.1, "longest_run": "Our DFT code, PBEsol relaxation (14 atoms, 72 k-points, 5 steps): 13 s on 4 vCPUs (AMD EPYC)"}, {"method": "PBEsol", "program": "VASP 6.6.1", "values": {"formation energy": -0.847}}, {"method": "revPBE", "program": "our DFT code", "values": {"formation energy": -0.771}, "vCPU_hours": 0.12, "longest_run": "Our DFT code, revPBE single point with band energies (14 atoms, 72 k-points, bands at 92 k-points): 12 s on 16 vCPUs (Intel Xeon)"}, {"method": "RPBE", "program": "our DFT code", "values": {"formation energy": -0.766}, "vCPU_hours": 0.096, "longest_run": "Our DFT code, RPBE relaxation (14 atoms, 3×3×3 k-mesh, 6 steps): 11 s on 4 vCPUs (AMD EPYC)"}], "GGAs with dispersion forces": [{"method": "BEEF-vdW", "program": "VASP 6.6.1", "values": {"formation energy": -0.848}}, {"method": "optB86b-vdW", "program": "VASP 6.6.1", "values": {"formation energy": -0.892}}, {"method": "optB88-vdW", "program": "VASP 6.6.1", "values": {"formation energy": -0.926}}, {"method": "PBE+D3", "program": "our DFT code", "values": {"formation energy": -0.887}, "vCPU_hours": 0.068, "longest_run": "Our DFT code, PBE+D3 relaxation (14 atoms, 3×3×3 k-mesh, 6 steps): 10 s on 4 vCPUs (AMD EPYC)"}, {"method": "rev-vdW-DF2", "program": "VASP 6.6.1", "values": {"formation energy": -0.888}}, {"method": "revPBE+D3", "program": "our DFT code", "values": {"formation energy": -0.916}, "vCPU_hours": 0.069, "longest_run": "Our DFT code, revPBE+D3 relaxation (14 atoms, 3×3×3 k-mesh, 6 steps): 10 s on 4 vCPUs (AMD EPYC)"}, {"method": "rVV10", "program": "VASP 6.6.1", "values": {"formation energy": -0.878}}, {"method": "vdW-DF-cx", "program": "VASP 6.6.1", "values": {"formation energy": -0.88}}, {"method": "vdW-DF2", "program": "VASP 6.6.1", "values": {"formation energy": -0.919}}, {"method": "vdW-DF3-opt2", "program": "VASP 6.6.1", "values": {"formation energy": -0.89}}], "meta-GGAs": [{"method": "LAK", "program": "VASP 6.6.1", "values": {"formation energy": -1.102}}, {"method": "MS2", "program": "VASP 6.6.1", "values": {"formation energy": -0.939}}, {"method": "revTPSS", "program": "VASP 6.6.1", "notes": ["In our tests this functional took one or more elements, which it isn't run on, to energies that seem too low by over 0.1 eV per atom. A compound could do the same."], "values": {"formation energy": -0.877}}, {"method": "r²SCAN", "program": "our DFT code", "values": {"formation energy": -1.043, "cohesive energy": 3.66}, "vCPU_hours": 0.092, "longest_run": "Our DFT code, r²SCAN single point (14 atoms, 5×5×5 k-mesh): 11 s on 4 vCPUs (AMD EPYC)"}, {"method": "r²SCAN", "program": "VASP 6.6.1", "values": {"formation energy": -1.047, "cohesive energy": 3.65}}, {"method": "r²SCAN", "program": "ABINIT 10.8.3", "values": {"formation energy": -1.048}}, {"method": "r²SCAN+D3", "program": "our DFT code", "values": {"formation energy": -1.063}, "vCPU_hours": 0.086, "longest_run": "Our DFT code, r²SCAN+D3 single point (14 atoms, 5×5×5 k-mesh): 11 s on 4 vCPUs (AMD EPYC)"}, {"method": "r²SCAN+D4", "program": "our DFT code", "values": {"formation energy": -1.065}, "vCPU_hours": 0.091, "longest_run": "Our DFT code, r²SCAN+D4 relaxation (14 atoms, 3×3×3 k-mesh, 5 steps): 11 s on 4 vCPUs (AMD EPYC)"}, {"method": "r²SCAN+rVV10", "program": "our DFT code", "values": {"formation energy": -1.052, "cohesive energy": 3.83}, "vCPU_hours": 0.11, "longest_run": "Our DFT code, r²SCAN+rVV10 single point (14 atoms, 5×5×5 k-mesh): 11 s on 4 vCPUs (AMD EPYC)"}, {"method": "SCAN", "program": "VASP 6.6.1", "values": {"formation energy": -1.027}}], "hybrid functionals": [{"method": "B3LYP", "program": "our DFT code", "values": {"formation energy": -0.989}, "vCPU_hours": 0.44, "longest_run": "Our DFT code, B3LYP single point with band energies (14 atoms, 48 k-points, bands at 3 k-points): 40 s on 16 vCPUs (AMD EPYC)"}, {"method": "HSE06", "program": "our DFT code", "values": {"formation energy": -0.958}, "vCPU_hours": 0.35, "longest_run": "Our DFT code, HSE06 relaxation (14 atoms, 16 k-points, 5 steps): 30 s on 16 vCPUs (AMD EPYC)"}, {"method": "HSE06", "program": "VASP 6.6.1", "values": {"formation energy": -0.955}}, {"method": "HSE06+D3", "program": "our DFT code", "values": {"formation energy": -1.02}, "vCPU_hours": 0.37, "longest_run": "Our DFT code, HSE06+D3 relaxation (14 atoms, 16 k-points, 5 steps): 33 s on 16 vCPUs (Intel Xeon)"}, {"method": "HSEsol", "program": "our DFT code", "values": {"formation energy": -0.981}, "vCPU_hours": 0.7, "longest_run": "Our DFT code, HSEsol relaxation (14 atoms, 16 k-points, 5 steps): 96 s on 16 vCPUs (AMD EPYC)"}, {"method": "PBE0", "program": "our DFT code", "values": {"formation energy": -0.975}, "vCPU_hours": 0.37, "longest_run": "Our DFT code, PBE0 relaxation (14 atoms, 16 k-points, 5 steps): 37 s on 16 vCPUs (AMD EPYC)"}, {"method": "r²SCAN0", "program": "our DFT code", "values": {"formation energy": -1.112}, "vCPU_hours": 0.51, "longest_run": "Our DFT code, r²SCAN0 relaxation (14 atoms, 16 k-points, 5 steps): 53 s on 16 vCPUs (Intel Xeon)"}, {"method": "r²SCANh", "program": "our DFT code", "values": {"formation energy": -1.071}, "vCPU_hours": 0.3, "longest_run": "Our DFT code, r²SCANh relaxation (14 atoms, 16 k-points, 5 steps): 29 s on 16 vCPUs (AMD EPYC)"}]}, "without_a_value": [{"methods": ["AM05 in VASP"], "why": "It ran, and gave no value of this that we count. Its report says: Elemental S couldn't be calculated in AM05, so there is no formation energy."}, {"methods": ["r²SCAN-L in VASP"], "why": "Our set-up doesn't run it."}, {"methods": ["OFR2 in VASP"], "why": "Our set-up doesn't run it."}], "notes_on_the_results": {"notes_on_several_methods": [{"methods": ["PBE+D3", "revPBE+D3", "rVV10", "r²SCAN+D3", "r²SCAN+D4", "HSE06+D3"], "note": "Its formation energy is from hcp Mg (space group P6_3/mmc), fcc In (space group Fm-3m, not its usual form) and orthorhombic S₈ (space group Fddd)."}]}}